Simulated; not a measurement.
{"formula": "BP", "crystal": "BP", "space_group": "F-43m", "property": "how much a point defect lowers the lattice thermal conductivity", "of": {"defect": "Cu on B's site", "site": "4a (0, 0, 0)", "charge": 0, "unpaired_electrons": 0, "masses_amu": {"Cu": 63.5, "B": 10.8}, "1e20_per_cm3_as_percent_of_the_atoms": 0.12}, "method": {"programs": "VASP 6.6.1, with our own scripts for the relaxations and force constants", "steps": ["The defect's spin and starting structure were taken from a separate search of ours in VASP, among several structures.", "The aim was to relax it in r²SCAN in supercells of 64 and 216 sites, and in HSE06 and PBEsol in 64, and to take its force constants from moving the nearby atoms by ±0.02 Å, for its scattering of phonons. The runs have a cutoff of 420 eV and one k-point, away from Γ, but for r²SCAN's relaxation in the small supercell, which has 4 symmetric ones."], "sites_in_the_supercells": {"small": 64, "large": 216}}, "no_result": "Relaxed in r²SCAN, in the small supercell, its highest filled level lies only 0.07 eV below the lowest empty one of that spin. Its vibrations would then mix those levels, which force constants don't describe.", "structure": {"host": {"cell_in_Å": {"r²SCAN": {"a": 4.532}, "HSE06": {"a": 4.516}, "PBEsol": {"a": 4.521}}, "sites_in_r²SCAN": [["B", "4a", 0.0, 0.0, 0.0], ["P", "4c", 0.25, 0.25, 0.25]], "starting_structure": "a measured one from the Crystallography Open Database"}}, "run_times": ["r²SCAN relaxation in VASP (64 atoms): 516 s on 32 vCPUs (Intel Xeon).", "r²SCAN relaxation in VASP (64 atoms): 103 s on 16 vCPUs (AMD EPYC)."]}